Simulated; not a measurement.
{"fragment": "Me-amd", "formula": "C4H9N2", "covered_by": "O*, 10 in the cell, or 9.8 a nm²", "abbreviations": {"Me-amd": "N,N'-dimethylacetamidinate, C4H9N2"}, "face": "Ru(0001)", "about": "Part of a network of reactions for the thermal atomic layer deposition of Ru on itself. The slab was cut from the crystal at rev-vdW-DF2's lattice (a = 2.711, c = 4.276 Å), and is 6.4 Å thick, with its lowest 50% of atoms held. In rev-vdW-DF2's tests of this slab with Cl, CO and an adatom, a finer k-mesh than the energies' moved an energy of adsorption by up to 0.01 eV (0.5%), a wider cell (where the site was the same) by 0.01 eV (0.6%), and more held layers by 0.07 eV (3.3%), where the percentages are of those energies' mean size.", "method": "Plane-wave PAW DFT in our DFT code. rev-vdW-DF2 made the structures and vibrations, from starts that learned potentials proposed, and r²SCAN+rVV10, optB88-vdW and RPBE are single points on those structures. optB88-vdW is close kin to rev-vdW-DF2, so their agreement shows little. RPBE has no dispersion, so it binds large fragments too weakly, to the slab and to each other. A star marks what is adsorbed. Energies are electronic, with no zero-point energy unless they say so. PET-MAD ran with D3 dispersion. The slab is Ru64, with its lowest 32 atoms held, in a cell of 1.02 nm² by 25 Å, with a dipole correction. Its k-mesh is 2×2 shifted for structures and 3×3 shifted for energies, which are extrapolated from a Gaussian smearing of 0.2 eV. Each energy had a search for lower electronic states. rev-vdW-DF2's also tested for a magnet, and the other methods have spin only where it found one. In a bond or a structure the slab's atoms are marked (s) and the layer's (l), and z is from the slab's highest atom under the layer alone. Atoms count as bonded within 1.22 times the sum of their covalent radii plus 0.1 Å, and hollows of different stacking aren't told apart. Wavenumbers are with the slab held still, so by the reduced mass the stretch of a bond to one of its atoms is too low, by up to about half where that atom is much the lighter. The layer is held still too, so the stretch of a heavy atom's bond to one of its light atoms can be several times too low. The layer's copies are spectators, and whatever the equation names is added to them. Every structure has that same count, which stay whole on the slab but are arranged anew, and its energy is taken against the layer alone, as its own search arranged it, which needn't be the lowest way. What is added can squeeze the spectators into the rest of a small cell, which can cost more than on a wide face at this coverage. Only a metal atom that is added, bare or in a complex, may bond to spectators, and not if one of its ligands is their like. Any other bond to one counts as another species, and so as another step. Whether such a layer would form, or last at a process's temperature, isn't tested here.", "the_layer_alone_in_rev-vdW-DF2": {"copies_by_their_bonds": {"O to 3 Ru": 10}}, "known_errors": ["Against 9 binding energies of H, O and small molecules on Ru, Rh and Ir, derived from measurements, the mean absolute error was 0.33 eV (29% of the mean size) in rev-vdW-DF2, 0.49 (43%) in r²SCAN+rVV10, 0.33 (29%) in optB88-vdW and 0.29 (25%) in RPBE. In rev-vdW-DF2, all of them were too strong. RPBE's error is mostly that of NH₃ and two alkanes, which it binds too weakly or not at all. In rev-vdW-DF2, 7 differences between them of over 0.2 eV (0.61 on average) were 25% off, and 100% had the right sign. So rev-vdW-DF2 missed our pass mark (0.2 eV and 25%, with differences under 50% off and 85% right in sign). Trends between faces are barely tested. No measured case had a halogen, a precursor or a large ligand, or was on Mo or a compound.", "That check is of clean faces. Among spectators only two values were checked, water's binding among O on Ru and CO's barrier to burning among O on Rh (with 0.44 of a layer, against the measured 0.5), and the mean absolute error was 0.18 eV (20% of the mean size) in rev-vdW-DF2, 0.33 (37%) in r²SCAN+rVV10, 0.18 (21%) in optB88-vdW and 0.27 (30%) in RPBE. These are too few for a pass.", "A lower arrangement may exist. A fragment that is no step's reactant has seldom had such a start.", "Of 161 random states and tops on covered faces, a search twice as long from another seed found one lower by over 0.1 eV for 29 (18%), by 1.12 eV at most, and only a higher one for 25. It found one for 1 of the 2 that had none.", "In 14 random cases with no spin in the narrower cells, VASP's r²SCAN+rVV10 gave the saddles' heights over their two ends within 0.008 eV of this program's on average (1.0% of their mean size), and 0.04 eV at worst."], "search": "The learned potential PET-MAD relaxed 56 starts, and then 48 changes to the lowest. Some were set aside, as it bonded to a spectator (2 starts). Another learned potential relaxed the lowest again. DFT relaxed 5 of the proposed structures.", "reaction": "4 CH4(g) + 2 NH3(g) → Me-amd* + 6.5 H2(g)", "its_energy_eV": {"covered": {"rev-vdW-DF2": 2.95, "r²SCAN+rVV10": 3.17, "optB88-vdW": 2.84, "RPBE": 5.66, "range": "2.82 eV, 77% of their mean size (0.33 eV without RPBE)", "signs": "agree"}, "clean": {"rev-vdW-DF2": 2.53, "r²SCAN+rVV10": 2.86, "optB88-vdW": 2.47, "RPBE": 4.89}}, "rise_from_the_clean_face_eV": {"rev-vdW-DF2": 0.42, "r²SCAN+rVV10": 0.3, "optB88-vdW": 0.36, "RPBE": 0.76, "range": "0.46 eV, 100% of their mean size (0.12 eV without RPBE)", "signs": "agree"}, "in_rev-vdW-DF2": {"bonded": "N to 2 Ru; N to 1 Ru", "bonded_on_the_clean_face": "N to 2 Ru; N to 1 Ru", "bonds_to_the_slab_Å": {"N5–Ru(s)": [2.18, 2.19], "N11–Ru(s)": [2.11]}, "own_bonds_Å": {"C1–N5": 1.48, "N5–C6": 1.39, "C6–C7": 1.51, "C6–N11": 1.3, "N11–C12": 1.47}, "bader_charge_e": -0.1, "bader_charges_e": {"C1": 0.29, "N5": -0.99, "C6": 1.0, "C7": 0.02, "N11": -1.1, "C12": 0.32}, "work_function_eV": {"the_layer_alone": 6.38, "with_it": 4.63}, "wavenumbers_cm-1": "79 95 138 151 215 232 235 257 272 280 375 418 464 532 578 612 797 942 1006 1008 1072 1078 1095 1101 1127 1262 1351 1377 1390 1409 1418 1425 1448 1455 1467 1548 2937 2955 2957 3012 3028 3034 3051 3054 3061", "to_the_nearest_spectators_Å": ["H4–O(l) 2.16", "H13–O(l) 2.52", "H15–O(l) 2.66"], "structure_Å": "C1 0.00 0.00 2.64; H2 0.98 -0.44 2.87; H3 -0.52 0.26 3.57; H4 -0.62 -0.75 2.15; N5 0.12 1.20 1.77; C6 0.30 2.36 2.52; C7 0.89 2.24 3.90; H8 1.50 3.13 4.11; H9 0.12 2.15 4.69; H10 1.55 1.37 3.96; N11 0.03 3.52 2.00; C12 -0.09 4.65 2.92; H13 0.84 5.24 2.95; H14 -0.35 4.31 3.93; H15 -0.90 5.30 2.58; Ru(s) -1.16 1.28 0.00; Ru(s) 1.36 1.26 -0.01; Ru(s) 0.04 3.67 -0.10; O(l) -0.02 -2.56 1.12; O(l) 2.77 5.23 1.35; O(l) -2.61 6.80 1.19"}, "run_times": ["a search for a fragment's layers with the learned potential PET-MAD (82 atoms): 707 s on 16 vCPUs (AMD EPYC).", "anneals by molecular dynamics, and relaxations with a learned potential, and not DFT (74 atoms): 107 s on one shared H100.", "relaxations with a learned potential, and not DFT, 2 runs (74 to 89 atoms): 1 to 2 s each on one shared H100.", "rev-vdW-DF2 relaxation of a slab in our DFT code, 9 runs (74 to 89 atoms): 36 to 750 s each on 16 vCPUs (AMD EPYC, Intel Xeon).", "rev-vdW-DF2 single point on a slab in our DFT code, with a search for lower electronic states, 5 runs (74 to 89 atoms): 19 to 724 s each on 16 vCPUs (AMD EPYC, Intel Xeon).", "a search for a fragment's poses with the learned potential PET-MAD (79 atoms): 188 s on 16 vCPUs (AMD EPYC).", "a search for a fragment's poses among spectators with the learned potential PET-MAD (89 atoms): 250 s on 16 vCPUs (AMD EPYC).", "r²SCAN+rVV10 single point on a slab in our DFT code, with a search for lower electronic states, 2 runs (74 to 89 atoms): 116 to 252 s each on 16 vCPUs (AMD EPYC).", "optB88-vdW single point on a slab in our DFT code, with a search for lower electronic states, 2 runs (74 to 89 atoms): 38 to 66 s each on 16 vCPUs (AMD EPYC).", "RPBE single point on a slab in our DFT code, with a search for lower electronic states, 2 runs (74 to 89 atoms): 33 to 210 s each on 16 vCPUs (AMD EPYC, Intel Xeon).", "rev-vdW-DF2 force constants of an adsorbate by finite differences in our DFT code, 3 runs (89 atoms): 713 to 1,356 s each on 16 vCPUs (AMD EPYC, Intel Xeon)."]}